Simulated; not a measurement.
{"formula": "HfTaP", "space_group": "Pnma", "property": "orbital make-up of the electronic states", "method": {"name": "r²SCAN, with Löwdin's projections of the states", "program": "our DFT code", "known_error": "In our tests on 61 crystals, our DFT code and VASP agreed within 0.05 eV on a centre and 1 point on a share nine times in ten, but another choice of orbitals often changes a share by 10 to 60% of itself, and typically moves a centre by 0.1 eV, or by 0.3 for an early metal's d and 0.7 for a metal's p."}, "notes": ["Our DFT code projects the states on free atoms' orbitals, made orthogonal by Löwdin's method, and our own script averages over energy, so counts and shares are approximate.", "A shell's centre is the mean energy of the middle 80% of its filled states, over all its element's atoms, and its marks are the means around their 10% and 90% points. Its count includes its share of the bonds, so a formally empty shell has one too.", "Energies are from the Fermi level, and states are counted down to −17 eV. A shell may have gaps between its marks, so its centre is a mean and needn't be a level. Weight in a distant band can pull a mark far out, and the centre too.", "Densities of states are of both spins, and are converged to about 5%, except beside narrow peaks and in dips. Those at the Fermi level are averaged over about 0.1 eV, so beside a steep edge they take in its tail.", "The rest of the states lies in shells that aren't named, such as most elements' outer s, or in no orbital, as between the atoms. Most metals' empty p shells aren't projected on, so their neighbours' counts and shares take in part of that weight.", "These states are calculated without spin–orbit coupling, which would split Hf 5d and Ta 5d."], "structure": {"cell": {"a": 6.857, "b": 3.512, "c": 8.275}, "sites": [["Hf", "4c", 0.0297, 0.25, 0.1674], ["Ta", "4c", 0.1423, 0.25, 0.5598], ["P", "4c", 0.2655, 0.25, 0.8545]], "relaxed_in": "r²SCAN", "starting_structure": "a calculated one, made by putting other elements into a structure from the Materials Project or the Crystallography Open Database and relaxing it with the learned potential PET-OMat"}, "values": {"filled_shells": {"Hf 5d": {"electrons_per_atom": 3.2, "centre_eV": -2.99, "lower_mark_eV": -8.0, "upper_mark_eV": -0.9}, "Ta 5d": {"electrons_per_atom": 4.2, "centre_eV": -2.92, "lower_mark_eV": -7.1, "upper_mark_eV": -1.1}, "P 3p": {"electrons_per_atom": 3.6, "centre_eV": -5.26, "lower_mark_eV": -7.0, "upper_mark_eV": -3.0}}, "states_at_the_fermi_level_per_eV_per_atom": 0.45, "mean_states_per_eV_per_atom_in_ranges_from_the_fermi_level": {"−1.5 to 0 eV": 0.36, "−0.3 to 0 eV": 0.34, "0 to 0.3 eV": 0.42, "0 to 1.5 eV": 0.56}, "shares_at_the_fermi_level_percent": {"Hf 5d": 43, "Ta 5d": 41, "P 3p": 7, "the rest": 9}, "states_at_the_fermi_level_per_eV_per_atom_of_its_element": {"Hf 5d": 0.59, "Ta 5d": 0.56, "P 3p": 0.093}}, "ground_state": {"method": "r²SCAN", "program": "our DFT code", "energy_above_hull_meV_per_atom": 0, "magnetic_order": "none"}, "notes_on_the_results": {"notes": ["Within 1.5 eV of the Fermi level the density of states, per eV and atom and averaged over about 0.1 eV, is highest (0.93) at the lower end of that range. Within 1.5 eV of the Fermi level it is lowest (0.18) at −0.60 eV."]}, "run_times": {"this_property": ["Our DFT code, r²SCAN single point with density of states (12 atoms, 250 k-points, 1,520-point k-mesh for the density of states): 45 s on 16 vCPUs (AMD EPYC)."]}}